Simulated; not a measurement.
{"formula": "C48H20Cl4", "space_group": "P-1", "property": "refractive index and optical absorption", "method": {"name": "r²SCAN+rVV10 by independent particles, moved to HSE06's gap, without excitons, local fields, phonons or spin–orbit coupling", "program": "dft", "known_error": "In our tests on three crystals of molecules or rare-gas atoms the refractive index was 6 to 9% too high, partly because their relaxed cells are denser than the measured ones."}, "notes": ["Local fields, which are strong in a molecule or a molecular ion, would lower the index most along its bonds, and can halve the birefringence.", "The onsets rest on HSE06's gap, which is too narrow in such crystals, and leave out excitons, which lower a real edge and so take back much of that error, or reverse it. In our two tests, that gap lay 0.3 and 0.4 eV above the measured edge of absorption.", "Coordinates of k are in the reciprocal axes of the conventional cell.", "The remaining notes are on the crystal's structure and ground state.", "In a crystal of molecules, the gap in r²SCAN+rVV10 was typically 35 to 45% narrower than by G₀W₀ in our tests."], "caution": "Some of these results are doubtful; see the notes after them.", "values": {"refractive_index_at_long_wavelengths": 2.2, "electronic_permittivity": 4.83, "refractive_index_at_589_nm": 2.54, "refractive_index_at_589_nm_by_polarisation": {"at 3° from a": 1.73, "at 9° from b": 2.84, "perpendicular to the ab plane": 2.88}, "birefringence_at_long_wavelengths": 0.746, "birefringence_at_589_nm": 1.151, "abbe_number": 2.4, "onset_of_direct_absorption_at_1_per_μm_eV": 2.76, "onset_above_band_gap_eV": 0.09, "onset_of_direct_absorption_at_10_per_μm_eV": 2.76, "direct_absorption_at_589_nm_per_μm": 0, "efficiency_of_an_ideal_solar_cell_0.5_μm_thick_by_direct_absorption_percent": 6.0}, "structure": {"cell": {"a": 3.943, "b": 13.982, "c": 14.722, "alpha": 66.17, "beta": 85.83, "gamma": 83.95}, "sites": [["C", "2i", -0.0071, 0.2708, 0.2991], ["C", "2i", 0.0219, 0.9161, 0.5967], ["C", "2i", 0.0272, 0.7073, 0.6142], ["C", "2i", 0.0324, 0.9642, 0.7664], ["C", "2i", 0.0485, 0.8341, 0.6914], ["C", "2i", 0.0358, 0.9773, 0.4127], ["C", "2i", 0.0544, 0.8934, 0.5096], ["C", "2i", 0.0596, 0.3917, 0.3764], ["C", "2i", 0.0772, 0.9555, 0.3272], ["C", "2i", 0.1061, 0.8592, 0.7744], ["C", "2i", 0.1007, 0.9865, 0.8485], ["C", "2i", 0.1031, 0.7889, 0.5192], ["C", "2i", 0.0862, 0.3504, 0.2076], ["C", "2i", 0.1541, 0.4679, 0.2869], ["C", "2i", 0.1607, 0.4464, 0.2022], ["C", "2i", 0.2258, 0.8529, 0.3383], ["C", "2i", 0.2396, 0.9109, 0.9335], ["C", "2i", 0.2321, 0.7689, 0.4341], ["C", "2i", 0.2579, 0.7845, 0.8615], ["C", "2i", 0.3237, 0.809, 0.9397], ["C", "2i", 0.3932, 0.8351, 0.2581], ["C", "2i", 0.3984, 0.6712, 0.4428], ["C", "2i", 0.4429, 0.345, 0.6368], ["C", "2i", 0.4455, 0.2609, 0.7295], ["H", "2i", 0.0687, 0.4065, 0.4427], ["H", "2i", 0.0609, 0.0661, 0.8431], ["H", "2i", 0.1163, 0.3354, 0.141], ["H", "2i", 0.2292, 0.5423, 0.2817], ["H", "2i", 0.2956, 0.9316, 0.9941], ["H", "2i", 0.3388, 0.7069, 0.8651], ["H", "2i", 0.3068, 0.4196, 0.6276], ["H", "2i", 0.4476, 0.7504, 1.0044], ["H", "2i", 0.4124, 0.8992, 0.1866], ["H", "2i", 0.4195, 0.6083, 0.5155], ["Cl", "2i", 0.2282, 0.2761, 0.8302], ["Cl", "2i", 0.283, 0.5405, 0.0888]], "relaxed_in": "r²SCAN+rVV10", "starting_structure": "a measured one from the Crystallography Open Database"}, "ground_state": {"method": "r²SCAN+rVV10", "program": "dft", "energy_above_hull_meV_per_atom": 167, "magnetic_order": "none"}, "notes_on_the_results": {"notes": ["Every transition is moved up by 0.48 eV, which makes the least direct gap 2.76 eV, as in HSE06. The band gap in HSE06 is 2.67 eV, and without phonons nothing is absorbed between the two.", "The transition across r²SCAN+rVV10's least direct gap, at the zone-boundary point k = (0, 0.5, 0), is allowed: its Kane energy 2|p|²/m is 2.41 eV, as a mean over polarisations. That is summed over the 2 transitions within about 0.03 eV of the lowest. Another strong transition lies only 0.08 eV higher, and isn't counted.", "Some polarisation reaches 1 per μm at 2.76 eV, but from 3.34 to 3.72 eV none does, and only at 3.89 eV do they all. The first polarisation lies nearly perpendicular to the ab plane and the last at 19° from a, 83° apart. In between, the strongest absorption falls back to 0.00 per μm, at 3.49 eV.", "Up to 10 eV, the mean ε₂, smoothed by 0.1 eV, has peaks of 16 at 2.9 eV, 7.1 at 4.2 eV and 3.7 at 5.1 eV.", "Sunlight (AM1.5G) offers 4.3 mA/cm² above the band gap of 2.67 eV, of which a film 500 nm thick on a mirror, with no reflection at its front, absorbs 2.7 by direct transitions. With only the radiative loss of a perfect absorber with that gap, a film's efficiency would be 6.0%.", "A weaker band lies below the main absorption, and the onset at 1 per μm may be either's."]}, "run_times": {"this_property": ["HSE06 single point with band energies (72 atoms, 12 k-points, bands at 5 k-points): 45 s on 32 vCPUs (Intel Xeon).", "r²SCAN+rVV10 single point with independent-particle optics (72 atoms, 24 k-points, 6-point k-mesh for the optics, 297 bands, k·p interpolation between the k-points): 45 s on 16 vCPUs (Intel Xeon).", "r²SCAN+rVV10 single point with independent-particle optics (72 atoms, 24 k-points, 1 k-point for the optics, 94 empty bands): 44 s on 16 vCPUs (Intel Xeon).", "Together these used 48 vCPU-minutes."]}}